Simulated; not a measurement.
{"formula": "LiZnP3O9", "space_group": "P2_12_12_1", "property": "Bader charges", "method": {"name": "r²SCAN, with Bader's analysis of the density", "program": "our DFT code", "known_error": "In our tests on over 100 crystals, our DFT code's and VASP's mean charges of an element differed by 0.01 e in the median, and by about 0.3 e at most, in perchlorates, where our DFT code's match a calculation with all the electrons."}, "notes": ["Sites are numbered by element in the order of the structure's list, and are given only where an element's atoms differ by 0.05 e or more.", "A Bader charge is not an oxidation state: in a salt it's usually smaller, and in an alloy it also counts how the atoms share the space.", "Our own script averages the atoms' charges, and gives any maximum of the density on a bond between two like atoms of a non-metal or metalloid to those atoms.", "The remaining notes are on the crystal's structure and ground state.", "The gap in r²SCAN is typically 20 to 30% too narrow, by our tests."], "values": {"mean_charges_e": {"Li": 0.92, "Zn": 1.49, "P": 3.88, "O": -1.56}, "charges_of_unlike_sites_e": {"O1": -1.6, "O2": -1.54, "O3": -1.54, "O4": -1.53, "O5": -1.54, "O6": -1.6, "O7": -1.54, "O8": -1.54, "O9": -1.59}, "mean_basin_volumes_Å3": {"Li": 3.0, "Zn": 8.6, "P": 2.8, "O": 14.8}}, "structure": {"cell": {"a": 8.345, "b": 8.529, "c": 8.642}, "sites": [["Li", "4a", 0.1521, 0.1346, 0.1162], ["Zn", "4a", 0.1291, 0.8567, 0.342], ["P", "4a", 0.0292, 0.3204, 0.8172], ["P", "4a", 0.1849, 0.4789, 0.3113], ["P", "4a", 0.2025, 0.809, 0.9411], ["O", "4a", 0.0403, 0.7724, 0.8475], ["O", "4a", 0.0885, 0.6143, 0.3677], ["O", "4a", 0.1047, 0.8746, 0.5822], ["O", "4a", 0.1182, 0.383, 0.1811], ["O", "4a", 0.1324, 0.1914, 0.8784], ["O", "4a", 0.14, 0.4641, 0.7642], ["O", "4a", 0.1585, 0.8631, 0.0988], ["O", "4a", 0.1886, 0.0923, 0.3446], ["O", "4a", 0.2246, 0.3645, 0.4537]], "relaxed_in": "r²SCAN", "starting_structure": "a measured one from the Crystallography Open Database"}, "ground_state": {"method": "r²SCAN", "program": "our DFT code", "energy_above_hull_meV_per_atom": 0, "magnetic_order": "none"}, "run_times": {"this_property": ["Our DFT code, r²SCAN single point with Bader charges (56 atoms, 72 k-points): 65 s on 16 vCPUs (AMD EPYC)."]}}